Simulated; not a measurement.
{"formula": "SrEuNiO2Br2", "space_group": "I4mm", "property": "Bader charges", "method": {"name": "r²SCAN+U (U = 2.4 eV on Ni), with Bader's analysis of the density", "program": "our DFT code", "known_error": "In our tests on over 100 crystals, our DFT code's and VASP's mean charges of an element differed by 0.01 e in the median, and by about 0.3 e at most, in perchlorates, where our DFT code's match a calculation with all the electrons."}, "notes": ["A Bader charge is not an oxidation state: in a salt it's usually smaller, and in an alloy it also counts how the atoms share the space.", "Our own script averages the atoms' charges, and gives any maximum of the density on a bond between two like atoms of a non-metal or metalloid to those atoms.", "The remaining notes are on the crystal's structure and ground state.", "r²SCAN can make the volume of a compound of divalent Eu 5% too small.", "Going by its formulas, the lowest mixture of competing phases holds more trivalent Eu than the crystal does. r²SCAN binds that ion too weakly, and so puts the crystal too low against that mixture, by up to about 40 meV per atom.", "r²SCAN puts europium's filled 4f states too high, so the real gap may be much wider than r²SCAN's.", "r²SCAN+U can choose the wrong magnetic order, or give one to a crystal that really has none."], "caution": "The crystal's structure or ground state is in some doubt; see the notes after the results.", "structure": {"cell": {"a": 4.059, "c": 16.7}, "sites": [["Sr", "2a", 0, 0, 0], ["Eu", "2a", 0, 0, 0.1907], ["Ni", "2a", 0, 0, 0.597], ["O", "4b", 0, 0.5, 0.098], ["Br", "2a", 0, 0, 0.4222], ["Br", "2a", 0, 0, 0.7702]], "relaxed_in": "r²SCAN+U (U = 2.4 eV on Ni)", "starting_structure": "a calculated one from the Open Quantum Materials Database"}, "values": {"mean_charges_e": {"Sr": 1.57, "Eu": 1.6, "Ni": 1.13, "O": -1.38, "Br": -0.77}, "mean_basin_volumes_Å3": {"Sr": 17.0, "Eu": 18.3, "Ni": 9.9, "O": 12.5, "Br": 33.6}}, "ground_state": {"method": "r²SCAN+U", "program": "our DFT code", "energy_above_hull_meV_per_atom": 133, "magnetic_order": "antiferromagnetic"}, "notes_on_the_results": {"notes": ["The remaining notes are on the crystal's structure and ground state.", "The lowest calculated mixture of competing phases rests on the fitted energy of Ni, with which that metal's compounds are usually off by 0.1 eV for each of its atoms, and seldom by over 0.3. Alloys and other metal-rich compounds of Ni are left out in r²SCAN+U, and one of them might lower the mixture."]}, "run_times": {"this_property": ["Our DFT code, r²SCAN+U single point with Bader charges (14 atoms, 288 k-points, spin-polarised): 3.5 min on 16 vCPUs (Intel Xeon)."]}}